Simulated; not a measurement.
{"formula": "Cu2Al2Se3S", "space_group": "C2", "property": "point defect", "of": {"defect": "S vacancy"}, "method": {"name": "DD-RSH-CAM supercell at one k-point, with the atoms held where r²SCAN left them after a search in PBEsol, and corrected for its size", "program": "VASP 6.6.1, with our DFT code for the band gap and the permittivities, and pydefect 0.10.1 for the correction", "known_error": "Seven anion vacancies' levels were 0.2 eV from measured ones on average."}, "notes": ["Charges from +2 to −4 were calculated, in a supercell of 48 atoms whose images lie 10.3 Å apart. There, at one mean-value k-point, away from Γ, VASP relaxed 19 defect structures with PBEsol, and then, with r²SCAN, the best at each charge that the defect held. A relaxation stops, often at its first step in the second functional, once it is predicted to gain under 4 meV more in the first or 8 meV in the second, and that gain is counted. One that runs out of steps may have up to 50 meV left. The size correction (after Kumagai and Oba) uses a static permittivity of 8.5 to 8.9 by axis.", "Only the nearest neighbours are listed, so longer bonds may be left out.", "The remaining notes are on the crystal's structure and ground state.", "r²SCAN puts Cu's and Ag's filled d levels too high, so such a compound's gap is typically 0.6 to 1.1 eV too narrow, and can close."], "values": {"host_band_gap_eV": 3.21, "stable_charges": [2, 0, -1, -2], "transition_levels": [{"charges": "+2/0", "above_valence_band_eV": 0.84, "below_conduction_band_eV": 2.36}, {"charges": "0/-1", "above_valence_band_eV": 2.22, "below_conduction_band_eV": 0.99}, {"charges": "-1/-2", "above_valence_band_eV": 2.8, "below_conduction_band_eV": 0.41}]}, "structure": {"cell": {"a": 12.183, "b": 5.52, "c": 5.516, "beta": 116.53}, "sites": [["Cu", "4c", 0.1179, 0, 0.8519], ["Al", "4c", 0.1227, 0.4793, 0.3787], ["Se", "2a", 0, 0.7332, 0], ["Se", "4c", 0.2502, 0.7341, 0.7502], ["S", "2b", 0, 0.2471, 0.5]], "relaxed_in": "r²SCAN", "starting_structure": "a calculated one from the Open Quantum Materials Database"}, "ground_state": {"method": "r²SCAN", "program": "our DFT code", "energy_above_hull_meV_per_atom": 4, "magnetic_order": "none"}, "notes_on_the_results": {"notes": ["VASP then ran DD-RSH-CAM on six of the defect's structures and on the perfect cell, with the atoms held. Those are the states that were stable in r²SCAN or might become so, and the hybrid hasn't tested any other charge. The valence-band top is the perfect cell's highest level, moved by r²SCAN's step from its k-point to the true top, and the gap of 3.2 eV is DD-RSH-CAM's by our DFT code. DD-RSH-CAM's share of exact exchange falls from 100% at short range to 15% at long range, which is the inverse of the crystal's electronic permittivity, and is half way between at 0.4 Å. In our tests DD-RSH-CAM gives Cu₂O its measured gap, but makes those of CuCl, CuBr and CuI 0.5 to 0.8 eV too wide.", "As the Fermi level rises through the gap, the defect's charge goes from +2 to 0, then −1, then −2. (+2/0) lies 0.84 eV above the valence-band top and 2.36 eV below the conduction-band bottom. It takes more than one electron at once (negative U), and there the charge +1 lies 1.14 eV higher. (0/−1) lies 2.22 eV above the valence-band top and 0.99 eV below the conduction-band bottom. (−1/−2) lies 2.80 eV above the valence-band top and 0.41 eV below the conduction-band bottom.", "Counting from the valence-band top, the study from r²SCAN's energies, in HSE06's gap of 2.5 eV, has (+2/0) at 0.34 eV; (0/−1) at 1.84 eV; (−1/−2) at 2.38 eV. That puts (+2/0) 2.12 eV, (0/−1) 0.62 eV and (−1/−2) 0.08 eV below HSE06's conduction-band bottom.", "At a charge of +2, one Al atom nearby moves 1.1 Å away from the site, and then has 3 Se at 2.31 to 2.36 Å and 1 Cu at 2.75 Å, while one other Al atom moves 1.1 Å away from the site. At a charge of 0, its 2 nearest Cu (at first 2.28 Å away) move about 0.8 Å inwards, and its 2 nearest Al (at first 2.28 Å away) move about 0.35 Å inwards. At a charge of −1, with one unpaired electron and 73% of the atoms' spin on two Al, two Cu and two Se, one Cu atom nearby moves 1.0 Å towards the site, and then has 1 Cu at 2.39 Å, 2 Al at 2.58 to 2.69 Å and 2 Se at 2.61 to 2.81 Å, while one other Cu atom moves 1.0 Å towards the site. At a charge of −2, one Cu atom nearby moves 1.1 Å towards the site, and then has 1 Cu at 2.33 Å, 2 Al at 2.52 Å and 1 Se at 2.58 Å, while one other Cu atom moves 1.1 Å towards the site."]}, "run_times": {"this_property": ["Our DFT code, r²SCAN DFPT permittivity and Born charges with their ground state (8 atoms, 96 k-points, further k-points of its own for the field's response): 49 s on 16 vCPUs (AMD EPYC).", "Our DFT code, RPA@r²SCAN dielectric matrix at one q-point with its ground state (8 atoms, 4 k-points, 692 empty bands, 150 eV screening cutoff): 14 s on 16 vCPUs (AMD EPYC).", "Our DFT code, DD-RSH-CAM single point (8 atoms, 60 k-points): 55 s on 16 vCPUs (AMD EPYC).", "Our DFT code, DD-RSH-CAM's screened stand-in single point with band energies (8 atoms, 60 k-points, bands at 2 k-points): 63 s on 16 vCPUs (AMD EPYC).", "Our DFT code, r²SCAN single point (8 atoms, 60 k-points): 9 s on 4 vCPUs (Intel Xeon).", "Our DFT code, HSE06 single point with band energies (8 atoms, 60 k-points, bands at 2 k-points): 64 s on 16 vCPUs (AMD EPYC).", "Our DFT code, r²SCAN single point with band energies (8 atoms, 135 k-points, bands at 4 k-points): 18 s on 4 vCPUs (Intel Xeon 6975P-C).", "Our DFT code, r²SCAN DFPT Γ-point phonons, permittivity and Born charges with their ground state (8 atoms, 96 k-points, further k-points of its own for the field's response): 1.9 min on 4 vCPUs (AMD EPYC 9R45).", "pydefect, finite-size charge corrections, 27 runs: 2 to 4 s each on 4 vCPUs, summing to 68 s.", "Its runs, timed or not, include those on the perfect crystal, and the semilocal search for the defect's structures."]}}